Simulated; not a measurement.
{"property": "adsorption energy", "adsorbate": "HCOOH", "adsorbate_name": "formic acid", "adsorbate_formula": "CH2O2", "surface": "bare θ-TaN(0001), ending in Ta", "series": ["Adsorption of the carboxylic acids, RCOOH, on bare θ-TaN(0001), ending in Ta, changing the group R"], "definition": "The energy of the slab with one adsorbate, less those of the relaxed clean slab and the free adsorbate, so that a negative one means binding. It has no zero-point, thermal or spin–orbit term.", "method": "Plane-wave PAW DFT, with a dipole correction and Gaussian smearing of 0.2 eV, extrapolated to none. r²SCAN+rVV10 relaxed the slabs at a cutoff of 570 eV with a shifted 2×2 mesh, and their energies are single points with a shifted 3×3 mesh. rev-vdW-DF2 and vdW-DF2 each relaxed the lowest structure and its references again, with no search of its own (so a looser form may be lower in it) and with the slab scaled to its own lattice, at 510 eV (570 for vdW-DF2). The free adsorbate is in a box, at Γ with 0.01 eV of smearing. The DFT code's cutoffs are the middle of a smooth edge, and its single points have its search for lower electronic states. The slab's runs have no spin.", "slab": "The slab was cut from the bulk crystal, with 7 atomic layers, and Ta outermost on both sides. The lowest 3 are held at the bulk's places. Its cell has 48 Ta and 36 N, and one adsorbate on one side, which is 1.12 per nm².", "search": "The learned potential PET-MAD with D3 and another learned potential proposed poses from 208 starts and 48 further moves. DFT took a few steps in 12 trials, and went on to relax 6. The search was for the whole molecule, and didn't look for its reactions, whose products may lie much lower. Starts were put in contact, so a barrier may lie between the gas and a structure here.", "known_errors": "Against 5 measured energies of small molecules on RuO₂, IrO₂ and TiN, r²SCAN+rVV10 failed our check. It missed them by 0.47 eV on average (41% of their mean), mostly binding too strongly. The other methods' errors in the energies were 31% in rev-vdW-DF2, 17% in vdW-DF2 and 36% in RPBE. Against the RPA on its own structures, on Cu, Ru, Mo and TiN, r²SCAN+rVV10 bound molecules more strongly by 0.42 eV on average (44%, in 38 cases), and atoms and radicals by 0.45 eV (12%, in 17). rev-vdW-DF2 did so by 21% and 13%. In 70 random cases, two searches that were at least as thorough as this one differed by over 0.05 eV in five (by up to 1.2 eV, or about 50%), and in a sixth only one of them found a minimum with the molecule whole. So a lower structure is missed in a few per cent or more. In 25 cases, 1.3 to 2 times the area moved the energy by 0.02 eV on average (1%), and 0.19 at most. On ten metallic faces two more held layers moved CO's and O's energies by 0.06 eV on average (2%), and by 0.13 at most.", "notes": ["θ-TaN has the structure of WC, and isn't the usual hexagonal phase, ε. Barrier films are mostly cubic or amorphous.", "The energies here count from a higher, metastable form."], "adsorption_energy_eV": {"r²SCAN+rVV10": -2.77, "rev-vdW-DF2": -2.36, "vdW-DF2": null}, "why_null": {"vdW-DF2": "It didn't keep this form in that functional. It is split into CH2O (bonded to the surface's Ta) and O (bonded to the surface's Ta). Within the adsorbate 1 C–O bond opened."}, "agreement": "The 2 functionals agree on the sign. They span 0.41 eV, or 15% of r²SCAN+rVV10's value.", "lower_product_from_another_start": {"about": "So in r²SCAN+rVV10 the whole adsorbate is at best metastable. The barrier to this wasn't calculated and may be high, and other products may lie lower.", "binding": "It is split into CH2O (bonded to the surface's Ta) and O (bonded to the surface's Ta). Within the adsorbate 1 C–O bond opened.", "energy_from_the_same_zero_eV": {"r²SCAN+rVV10": -5.41, "rev-vdW-DF2": -4.89, "vdW-DF2": -4.29}}, "log10_of_the_desorption_rate_per_s": {"about": "Only an estimate, which takes the binding energy for the barrier. Its prefactor of 1e16 per second is assumed, and could be off by two or three powers of ten. Each 0.1 eV of error in the energy is about another, and r²SCAN+rVV10 mostly binds too strongly, so the true rate is probably higher, and may lie outside the range. A reaction may come first.", "150 °C": {"r²SCAN+rVV10": -17, "range_over_the_functionals": [-17, -12]}, "300 °C": {"r²SCAN+rVV10": -8, "range_over_the_functionals": [-8, -5]}}, "in_r²SCAN+rVV10": {"geometry": {"about": "A bond here is a distance within 0.4 Å of the sum of two covalent radii, or 0.3 Å with H.", "binding": "Its C is bonded to 1 Ta of the surface; 1 of its O is bonded to 3 Ta of the surface; 1 of its O is bonded to 1 Ta of the surface.", "bonds_to_the_surface": {"adsorbate C (which had bonds to 1 H and 2 O) to surface Ta (which had 3 N among its neighbours)": {"ang": [2.18], "bond_index_ICOBI": [0.6]}, "adsorbate O (which had bonds to 1 C) to surface Ta (which had 3 N among its neighbours)": {"ang": [2.11, 2.19, 2.33], "bond_index_ICOBI": [0.47, 0.36, 0.3]}, "adsorbate O (which had bonds to 1 C and 1 H) to surface Ta (which had 3 N among its neighbours)": {"ang": [2.29], "bond_index_ICOBI": [0.32]}}, "height_of_its_lowest_O_over_the_outermost_Ta_ang": 1.37, "its_most_changed_bonds_free_and_adsorbed_ang": {"C–O": [[1.197, 1.496], [1.343, 1.422]], "C–H": [[1.098, 1.086]], "O–H": [[0.97, 0.972]]}, "largest_move_in_the_slab_but_for_H_ang": {"Ta": 0.1}, "shortest_distance_to_its_periodic_images_ang": 7.85}, "parts_of_the_energy_eV": {"straining_the_slab": 0.16, "straining_the_adsorbate": 4.03, "joining_the_two_in_those_shapes": -6.96}, "rVV10's_term_within_the_whole_eV": -0.33, "bader_charges_e": {"net_on_the_adsorbate's_atoms": -1.18, "at_its_closest_bonds_before_and_after": {"adsorbate C (which had bonds to 1 H and 2 O)": [1.7, 0.53], "adsorbate O (which had bonds to 1 C and 1 H)": [-1.15, -1.21], "adsorbate O (which had bonds to 1 C)": [-1.21, -1.18], "surface Ta (which had 3 N among its neighbours)": [0.79, 1.2]}}, "dipole_of_the_free_adsorbate_debye": 1.55, "work_function_clean_and_covered_eV": [5.23, 4.24], "d_band_centre_of_the_clean_site_from_the_fermi_level_eV": {"Ta": 1.42}, "vibrations": {"about": "Harmonic and unscaled. The slab is fixed. Modes against the surface are rough, and those under 100 cm⁻¹ aren't listed.", "free_per_cm": [3706, 3030, 1809, 1400, 1300, 1117, 1044, 693, 631], "adsorbed_per_cm": [3613, 3123, 1327, 1241, 1072, 947, 639, 541, 513, 438, 415, 317, 310, 174, 121], "change_of_zero_point_energy_on_adsorption_eV": 0.0}, "other_relaxed_structures": [{"binding": "2 of its O are each bonded to 1 Ta of the surface; its C is bonded to 3 Ta of the surface; 1 of its H is bonded to 1 Ta of the surface.", "closest_bonds": ["adsorbate O (which had bonds to 1 C) to surface Ta (which had 3 N among its neighbours), 2.00 Å", "adsorbate O (which had bonds to 1 C and 1 H) to surface Ta (which had 3 N among its neighbours), 2.20 Å"], "energy_from_the_same_zero_eV": -2.7}, {"binding": "1 of its O is bonded to 2 Ta of the surface; 1 of its O is bonded to 1 Ta of the surface; its C is bonded to 1 Ta of the surface.", "closest_bonds": ["adsorbate O (which had bonds to 1 C) to surface Ta (which had 3 N among its neighbours), 2.10 Å", "adsorbate O (which had bonds to 1 C and 1 H) to surface Ta (which had 3 N among its neighbours), 2.16 Å"], "energy_from_the_same_zero_eV": -2.61}], "structure": {"about": "In Å, from the slab's nearest atom, with z along the outward normal.", "cell_ang": [[10.15, 0.0, 0.0], [-5.075, 8.79, 0.0], [0.0, 0.0, 26.0]], "adsorbate": ["O -1.59 1.65 2.18", "C -0.35 2.33 2.05", "O 0.66 1.44 1.39", "H -1.55 0.86 2.75", "H 0.05 2.62 3.02"], "nearest_atoms_of_the_slab": ["Ta 0.00 0.00 0.00", "Ta 0.04 3.03 0.03", "Ta -2.53 1.48 0.10", "Ta 2.56 1.52 0.04", "N 0.86 1.52 -1.43", "Ta -2.55 4.49 0.02", "Ta -2.51 -1.43 0.00", "Ta 2.56 -1.42 0.01", "N -1.67 3.00 -1.43", "Ta 2.57 4.47 -0.01"]}}, "as_the_other_functionals_relaxed_it": {"rev-vdW-DF2": {"lattice_longer_by_percent": 0.3, "bond_from_its_C_to_Ta_ang": 2.19}}, "orbital_levels_from_the_vacuum_eV": {"about": "An empty level within 1.2 eV of the vacuum is left out.", "r²SCAN+rVV10": {"free_adsorbate": {"highest_filled": -7.23}}}, "runs_below": "They are those on the slab with its adsorbate, and any that ran out of memory. The references' had like inputs, and are left out with their warnings. The first steps were stopped after six on purpose, which the DFT code can call a failure.", "run_times": ["relaxations with a learned potential, and not DFT (89 atoms): 28 s on one shared H100.", "search for poses with the learned potential PET-MAD-S 1.6.0 and D3 (89 atoms): 713 s on 16 vCPUs (AMD EPYC).", "r²SCAN+rVV10 first steps from several poses in the DFT code, 4 runs (89 atoms): 615 to 1,061 s each on 8 vCPUs (AMD EPYC, Intel Xeon).", "r²SCAN+rVV10 relaxation, 5 runs (89 atoms): 175 to 463 s each on 8 vCPUs (AMD EPYC, Intel Xeon).", "r²SCAN+rVV10 forces at displaced structures, for vibrations, in the DFT code (89 atoms): 2,662 s on 8 vCPUs (Intel Xeon).", "run in the DFT code that needed more memory, 2 runs: 405 to 528 s each on 8 vCPUs (AMD EPYC).", "r²SCAN+rVV10 single point (89 atoms): 401 s on 16 vCPUs (AMD EPYC).", "r²SCAN+rVV10 single point, 3 runs (89 atoms): 386 to 1,035 s each on 8 vCPUs (AMD EPYC, Intel Xeon).", "rev-vdW-DF2 relaxation, 2 runs (89 atoms): 150 to 234 s each on 8 vCPUs (AMD EPYC).", "rev-vdW-DF2 single point, 2 runs (89 atoms): 125 to 166 s each on 8 vCPUs (AMD EPYC).", "vdW-DF2 relaxation, 2 runs (89 atoms): 271 to 273 s each on 8 vCPUs (AMD EPYC).", "vdW-DF2 single point, 2 runs (89 atoms): 168 to 657 s each on 8 vCPUs (AMD EPYC, Intel Xeon)."]}